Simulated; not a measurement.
{"formula": "La2MgFe2", "space_group": "Cmmm", "property": "Bader charges", "method": {"name": "r²SCAN, with Bader's analysis of the density", "program": "our DFT code", "known_error": "In our tests on over 100 crystals, our DFT code's and VASP's mean charges of an element differed by 0.01 e in the median, and by about 0.3 e at most, in perchlorates, where our DFT code's match a calculation with all the electrons."}, "notes": ["A Bader charge is not an oxidation state: in a salt it's usually smaller, and in an alloy it also counts how the atoms share the space.", "Our own script averages the atoms' charges, and gives any maximum of the density on a bond between two like atoms of a non-metal or metalloid to those atoms.", "Electrons between the atoms, as in an electride, count as an atom's unless the density has a maximum there.", "The remaining notes are on the crystal's structure and ground state.", "r²SCAN puts the magnetic metals Cr, Fe and Co too low in energy beside many of their compounds, so one that has been made can seem unstable, most of all where that element is among its competing phases.", "r²SCAN can give a metal moments that are too large, or that the real one lacks, and can choose the wrong order."], "structure": {"cell": {"a": 4.322, "b": 14.866, "c": 3.93}, "sites": [["La", "4i", 0, 0.1372, 0], ["Mg", "2c", 0.5, 0, 0.5], ["Fe", "4j", 0, 0.292, 0.5]], "relaxed_in": "r²SCAN", "starting_structure": "a guess, made by putting other elements into a known structure and scaling its cell"}, "values": {"mean_charges_e": {"La": 1.01, "Mg": 0.18, "Fe": -1.1}, "mean_basin_volumes_Å3": {"La": 26.9, "Mg": 24.0, "Fe": 24.3}}, "ground_state": {"method": "r²SCAN", "program": "our DFT code", "energy_above_hull_meV_per_atom": 194, "magnetic_order": "ferromagnetic"}, "run_times": {"this_property": ["Our DFT code, r²SCAN single point with Bader charges (5 atoms, 672 k-points, spin-polarised): 68 s on 4 vCPUs (AMD EPYC)."]}}